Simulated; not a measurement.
{"formula": "Au5Sb", "space_group": "Cmmm", "property": "Mössbauer parameters", "of": {"nucleus": "197Au"}, "method": {"name": "r²SCAN", "program": "dft", "known_error": "Those of linear gold(I) were 11 to 38% too small, and those of square-planar gold(III) up to 1.9 mm/s off, most of all where the measured one is near zero."}, "notes": ["Spin–orbit coupling is left out, which can move the gradients at and beside Au and Sb. In our tests it moved some heavy elements' by next to nothing, and Bi's in Bi₂Se₃ by over half."], "caution": "Some of these results are doubtful; see the notes after them.", "values": {"sites": {"Au1": {"isomer_shift_mm_per_s": null, "quadrupole_splitting_mm_per_s": -0.64, "Vzz_1e21_V_per_m2": -5.87, "asymmetry": 0.39, "Vzz_axis": "along b"}, "Au2": {"isomer_shift_mm_per_s": null, "quadrupole_splitting_mm_per_s": -0.4, "Vzz_1e21_V_per_m2": -3.75, "asymmetry": 0.07, "Vzz_axis": "along a"}, "Au3": {"isomer_shift_mm_per_s": null, "quadrupole_splitting_mm_per_s": -0.41, "Vzz_1e21_V_per_m2": -3.85, "asymmetry": 0.01, "Vzz_axis": "along c"}}}, "structure": {"cell": {"a": 4.321, "b": 12.687, "c": 4.112}, "sites": [["Au", "2a", 0, 0, 0], ["Au", "4i", 0, 0.3282, 0], ["Au", "4j", 0, 0.1686, 0.5], ["Sb", "2c", 0.5, 0, 0.5]], "relaxed_in": "r²SCAN", "starting_structure": "a calculated one from the Alexandria database"}, "ground_state": {"method": "r²SCAN", "program": "dft", "energy_above_hull_meV_per_atom": 102, "magnetic_order": "none"}, "notes_on_the_results": {"notes": ["The parameters are for atoms at rest. Velocities are for the γ ray of 77.3 keV. The splitting has the sign of eQVzz, for the ground level's tabulated quadrupole moment Q of +547 mb (Stone, IAEA, INDC(NDS)-0833, 2021). A site's number counts its element's sites in the structure's order.", "At Au1 the isomer shift comes out as −0.27 mm/s.", "At Au2 the isomer shift comes out as −0.53 mm/s.", "At Au3 the isomer shift comes out as −0.64 mm/s.", "At Au3, a coarser mesh of k-points changes the quadrupole splitting by 0.02 mm/s.", "By Löwdin's projections in the DFT code, Au1's d orbitals hold 9.74 electrons, and dxy + dx²−y² − (dxz + dyz)/2 − dz² is −0.03, with z along the axis of Vzz; Au2's d orbitals hold 9.76 electrons, and dxy + dx²−y² − (dxz + dyz)/2 − dz² is −0.03, with z along the axis of Vzz; Au3's d orbitals hold 9.76 electrons, and dxy + dx²−y² − (dxz + dyz)/2 − dz² is −0.01, with z along the axis of Vzz. These counts move charge from anions to cations, so they compare only between sites with like neighbours, and to about 0.03 electron. A positive imbalance makes Vzz more positive, but uneven p orbitals, which aren't counted, often outweigh it.", "The isomer shift is against a source in Pt, from the density at the nucleus by a straight line that is fitted to the measured shifts of 12 sites. It misses those by nearly a fifth of their range, so the shift isn't given as a value.", "The remaining notes are on the crystal's structure and ground state.", "Another structure of this formula, one from Alexandria in space group P-62m, lies 18 meV per atom below the crystal."]}, "run_times": {"this_property": ["r²SCAN single point with electric field gradients (6 atoms, 3,600 k-points): 47 s on 4 vCPUs (Intel Xeon).", "r²SCAN single point with electric field gradients on a coarser k-mesh as a check (6 atoms, 1,728 k-points): 45 s on 4 vCPUs (Intel Xeon).", "r²SCAN single point (6 atoms, 768 k-points): 21 s on 4 vCPUs (AMD EPYC).", "Together these used 7.5 vCPU-minutes."]}}